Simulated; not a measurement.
{"formula": "Sr2RhO3", "space_group": "Immm", "property": "band gap and magnetic moments under pressure", "method": {"name": "r²SCAN, from cells of slightly less and more volume with the shape and atoms relaxed, at 0 K", "program": "dft", "known_error": "In our tests of r²SCAN on nine mostly stiff crystals without moments, the gap's dE/d ln V was on average 1.0 eV from the measured one and its dE/dP 7 meV per GPa, though a soft crystal's error per GPa can be many times that, and those tests say nothing of a magnet's slopes."}, "notes": ["The remaining notes are on the crystal's structure and ground state.", "r²SCAN can choose the wrong magnetic order, or give one to a crystal that really has none."], "caution": "The crystal's structure or ground state is in some doubt; see the notes after the results.", "structure": {"cell": {"a": 3.61, "b": 3.837, "c": 12.987}, "sites": [["Sr", "4i", 0, 0, 0.3511], ["Rh", "2a", 0, 0, 0], ["O", "2d", 0.5, 0, 0.5], ["O", "4i", 0, 0, 0.1609]], "relaxed_in": "r²SCAN", "starting_structure": "a calculated one from the Alexandria database"}, "values": {"gap_slope_with_pressure_meV_per_GPa": -28.7, "gap_slope_with_log_volume_eV": 3.12, "least_direct_gap_slope_with_log_volume_eV": 3.07, "log_moment_slope_with_log_volume": 0.69, "hydrostatic_bulk_modulus_GPa": 109}, "ground_state": {"method": "r²SCAN", "program": "dft", "energy_above_hull_meV_per_atom": 14, "band_gap_eV": 0.21, "magnetic_order": "antiferromagnetic"}, "notes_on_the_results": {"notes": ["With 1% less and more volume (steps of 0.01 in ln V), and the shape and atoms relaxed, in the same magnetic order, the pressure changes by +1.11 and −1.07 GPa, which is a bulk modulus of 109 GPa. Each 1% of volume changes a by 0.55%, b by 0.18% and c by 0.27%.", "The r²SCAN gap changes by −32 meV when squeezed and by +31 meV when stretched, so dE/d ln V is 3.12 eV and dE/dP is −28.7 meV per GPa.", "The least direct gap changes by −31 meV when squeezed and by +30 meV when stretched, so its dE/d ln V is 3.07 eV and its dE/dP is −28.2 meV per GPa.", "The integral of the spin density's size, which is 0.14 μB per atom, changes by −0.70% when squeezed and by +0.69% when stretched, so d ln m/d ln V is 0.69.", "The remaining notes are on the crystal's structure and ground state.", "In its magnetic order, a distortion shifts atoms by up to 0.02 Å, which is averaged out in the structure that is given.", "Without a U, the gap in r²SCAN of a compound with moments on an open d shell can be several times too narrow.", "The ground state leaves out spin–orbit coupling, which is strong on Rh, and can change or remove the moments, and with them the order and any gap."]}, "run_times": {"this_property": ["r²SCAN relaxation in a fixed cell, 7 runs (24 atoms, 120 k-points, spin-polarised): from 20 s (1 step) to 48 s (5 steps) on 16 vCPUs (AMD EPYC), summing to 3.9 min.", "r²SCAN single point with band energies, 3 runs (24 atoms, 120 k-points, spin-polarised): from 52 s (bands at 112 k-points) to 60 s (bands at 147 k-points) on 16 vCPUs (AMD EPYC), summing to 2.8 min.", "Together these used 1.8 vCPU-hours."]}}